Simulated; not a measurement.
{"formula": "Li8Ti4O11", "space_group": "P1", "property": "magnetic ground state among collinear orders", "method": {"name": "r²SCAN+U (U = 1.4 eV on Ti)", "program": "dft", "known_error": "On oxides and halides with a U in our tests, it told rightly whether a magnet has a net moment or is an antiferromagnet in 158 of 184, missed measured ordered moments by 0.3 μB on average, and gave an order to 10 of 11 that really have none. Its competing phases and elements may have used any of our builds. Put on one zero, their energies agreed within 0.13 meV per atom in nine of ten, but about one magnetic run in fifty ended in another state."}, "notes": ["In our tests on oxides, the gap in r²SCAN with a U missed measured ones by 0.5 eV on average, and was about as often too wide as too narrow."], "caution": "Some of these results are doubtful; see the notes after them.", "values": {"magnetic_order": "none", "kind_of_order_is_decided_in_this_method": true, "net_moment_μB_per_formula_unit": 0.0, "list_of_orders": [{"order": "spins opposed in none of the Ti1–Ti1 pairs at 5.05 Å, all at 5.11 Å and none at 8.83 Å (0.6 μB on Ti)", "energy_meV_per_magnetic_atom": -4.8}, {"order": "spins opposed in none of the Ti1–Ti1 pairs at 5.05 Å, all at 5.11 Å and all at 8.83 Å (0.6 μB on Ti)", "energy_meV_per_magnetic_atom": -4.4}, {"order": "spins opposed in none of the Ti1–Ti1 pairs at 5.05 Å, none at 5.11 Å and all at 8.83 Å (0.7 μB on Ti)", "energy_meV_per_magnetic_atom": -0.4}, {"order": "parallel spins (0.7 μB on Ti)", "energy_meV_per_magnetic_atom": 0}, {"order": "spins opposed in all of the Ti1–Ti1 pairs at 5.05 Å, all at 5.11 Å and none at 8.83 Å (0.5 μB on Ti)", "energy_meV_per_magnetic_atom": 41}]}, "structure": {"cell": {"a": 5.033, "b": 5.1, "c": 8.791, "alpha": 73.61, "beta": 83.7, "gamma": 80.71}, "sites": [["Li", "1a", 0, 0, 0], ["Li", "1a", -0.0026, 0.708, 0.3176], ["Li", "1a", 0.2532, 0.4555, 0.0789], ["Li", "1a", 0.4833, 0.8753, 0.1468], ["Li", "1a", 0.4949, 0.535, 0.4857], ["Li", "1a", 0.5362, 0.1949, 0.8145], ["Li", "1a", 0.748, 0.9582, 0.564], ["Li", "1a", 0.9791, 0.3992, 0.6269], ["Ti", "1a", 0.2413, 0.8067, 0.7349], ["Ti", "1a", 0.2478, 0.1165, 0.4016], ["Ti", "1a", 0.7447, 0.6226, 0.8979], ["Ti", "1a", 0.7496, 0.2902, 0.2302], ["O", "1a", 0.1112, 0.0856, 0.2018], ["O", "1a", 0.1346, 0.7698, 0.5241], ["O", "1a", 0.3441, 0.162, 0.5959], ["O", "1a", 0.3739, 0.8397, 0.9234], ["O", "1a", 0.3916, 0.4676, 0.2761], ["O", "1a", 0.5942, 0.5799, 0.7079], ["O", "1a", 0.608, 0.9469, 0.3466], ["O", "1a", 0.6561, 0.2632, 0.0225], ["O", "1a", 0.8634, 0.6404, 0.0981], ["O", "1a", 0.8798, 0.9748, 0.7813], ["O", "1a", 0.8845, 0.3301, 0.4222]], "relaxed_in": "r²SCAN+U (U = 1.4 eV on Ti)", "starting_structure": "a calculated one from the Open Quantum Materials Database"}, "ground_state": {"method": "r²SCAN+U", "program": "dft", "energy_above_hull_meV_per_atom": 40}, "notes_on_the_results": {"notes": ["By their coarse meshes of k-points, the list's energies can be several meV off.", "This is the lowest state found from nine collinear starts. The list's distances and energies, per magnetic atom, are from rougher runs with fewer k-points, on the structure relaxed from parallel spins. With the two compared states relaxed and with the full k-points, this state lies 13.4 meV per magnetic atom below parallel spins. Of the final runs with clear moments, the lowest is antiferromagnetic, with moments of up to 0.6 μB, and lies 8.6 meV per magnetic atom above the ground state. The list leaves out further states, from +41 up. The atoms that count as magnetic here are 1/4 of the Ti."]}}